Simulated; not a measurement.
{"material": "amorphous Al₃₉Si₃₁Hf₂₁Zr₉ oxynitride with 50% N", "nominal_atomic_percent": {"Al": 15.96, "Hf": 8.59, "N": 29.54, "O": 29.54, "Si": 12.68, "Zr": 3.68}, "how_its_cells_were_made": "The learned potential PET-MAD-S 1.6 cooled 6 melts of about 103 atoms (starting temperature 4100 to 4400 K) at 91 to 97 K/ps, with its pressure corrected to DFT's, to 45% of their starting temperature, and then to 300 K in a few ps. VASP, in r²SCAN+rVV10 without spin, then relaxed each glass's atoms and volume at 0 K. Springs kept the hot anions from pairing. So fast a quench leaves more disorder than a real glass has, and the composition may really crystallise or unmix.", "cell": "Number 1 of 6. One cell's values scatter about the glass's.", "atoms_in_the_cell": {"Al": 17, "Hf": 9, "N": 31, "O": 31, "Si": 13, "Zr": 4}, "structure": {"method": "A learned potential's quench, last relaxed in r²SCAN+rVV10 by our DFT code.", "cubic_cell_side_angstrom": 10.649, "positions_angstrom": {"Al": [[3.14, 3.03, 7.61], [3.64, 8.21, 8.38], [9.74, 6.94, 8.94], [10.61, 10.42, 5.36], [3.68, 0.08, 4.3], [1.75, 7.76, 0.11], [5.93, 8.65, 9.32], [8.47, 2.21, 9.52], [6.91, 3.58, 0.94], [0.07, 1.31, 0.75], [1.66, 5.99, 8.69], [1.04, 9.1, 8.1], [6.68, 3.31, 3.79], [3.2, 0.18, 7.56], [9.95, 4.83, 10.55], [7.33, 6.5, 0.15], [8.1, 10.34, 10.48]], "Hf": [[9.96, 4.45, 4.42], [0.55, 1.2, 8.38], [4.68, 8.5, 1.78], [2.66, 7.95, 5.24], [1.62, 9.4, 2.48], [5.78, 1.21, 6.25], [5.12, 4.9, 5.72], [2.25, 5.24, 2.42], [4.77, 5.74, 9.45]], "N": [[4.44, 9.79, 9.18], [3.79, 1.11, 0.44], [3.08, 6.89, 9.6], [2.56, 8.9, 7.05], [3.21, 3.98, 5.98], [10.41, 10.18, 7.24], [10.29, 1.47, 4.63], [8.69, 7.47, 7.57], [5.75, 7.44, 0.11], [1.92, 10.49, 9.16], [9.6, 6.3, 5.2], [4.5, 1.77, 7.9], [6.77, 6.26, 5.89], [9.18, 6.62, 0.13], [2.81, 4.22, 9.11], [10.51, 5.15, 8.77], [8.3, 9.16, 1.16], [2.94, 9.08, 0.8], [0.84, 2.4, 10.15], [0.7, 7.68, 9.18], [6.24, 2.46, 2.23], [5.29, 7.46, 8.0], [1.93, 1.69, 6.99], [7.85, 0.5, 3.43], [8.46, 3.32, 3.82], [3.49, 9.01, 3.53], [9.27, 7.48, 2.84], [8.43, 4.65, 7.05], [1.44, 0.65, 1.77], [9.21, 9.18, 4.92], [0.45, 4.04, 6.15]], "O": [[1.75, 6.95, 1.78], [7.5, 9.43, 9.09], [2.73, 3.34, 1.32], [0.87, 8.18, 4.22], [8.58, 3.63, 0.08], [5.73, 4.84, 3.74], [7.07, 5.52, 9.33], [6.89, 5.33, 1.52], [2.16, 5.9, 4.45], [0.97, 3.89, 3.44], [0.29, 8.72, 1.0], [9.58, 1.8, 1.91], [3.16, 1.7, 3.39], [5.48, 4.61, 7.71], [5.85, 10.11, 2.02], [6.47, 8.96, 5.95], [4.43, 6.97, 5.55], [5.45, 3.8, 10.5], [7.42, 0.62, 7.02], [6.18, 7.47, 2.98], [9.66, 2.61, 8.13], [0.98, 4.84, 0.59], [7.1, 2.88, 8.6], [4.09, 0.09, 6.01], [6.03, 3.07, 5.44], [9.54, 0.71, 10.03], [7.13, 1.2, 10.4], [1.73, 10.58, 4.7], [1.91, 6.26, 6.91], [5.39, 0.72, 4.16], [4.21, 6.05, 2.08]], "Si": [[9.07, 1.72, 3.44], [1.9, 3.62, 10.45], [5.77, 5.96, 2.57], [8.37, 6.27, 6.41], [9.93, 7.72, 4.35], [7.09, 4.41, 8.11], [2.81, 1.67, 1.74], [9.5, 7.96, 1.24], [5.81, 7.55, 6.37], [1.9, 5.03, 5.88], [6.32, 0.88, 2.8], [3.21, 10.33, 10.29], [9.99, 4.11, 7.53]], "Zr": [[5.27, 1.89, 9.78], [7.77, 9.06, 3.19], [1.53, 2.14, 4.92], [8.35, 9.46, 6.99]]}}, "density": {"method": "The volume that VASP's r²SCAN+rVV10 gave after the learned potential's quench.", "known_error": "It was 4% from the measured density (root mean square) in 45 oxide glasses and dense films.", "g_per_cm3": 5.12}, "thermal_conductivity": {"method": "Calculated by the harmonic theory of Allen and Feldman, in r²SCAN+rVV10 without spin, by our plane-wave PAW DFT code. That relaxed the cell's atoms again at its volume, to 0.003 eV/Å, and found its force constants by perturbation theory, at 500 eV and Γ. They were interpolated to 4×4×4 wavevectors, with the long-ranged forces of the Born charges. A mode's diffusivity sums its couplings to the others by the heat flux, and we gave that sum's delta function a Gaussian's standard deviation of 1.4 meV, which is four spacings of the lower half of the modes. The modes have Bose–Einstein statistics, and the structure is frozen at every temperature. Anharmonicity, the long free paths of sound waves, any electrons' heat and a film's interfaces are left out.", "known_error": "It usually reads low, and it failed its check on films. For about 55 bulk oxide glasses at room temperature, it gave a median 0.8 of the measured value, and 0.65 to 1.1 for eight in ten. About a quarter of those were measured as diffusivities, which we multiplied by our own heat capacities. For 19 oxide and nitride films the median was 0.8 too, but that range was 0.5 to 1.6, and it predicted the changes between one laboratory's films no better than assuming none. In–Zn and In–Ga–Zn oxides read 0.45 to 0.75, and no oxide of Hf or Zr could be checked. Other temperatures are nearly unchecked, and the cold values can be much lower still, as Si₃N₄'s was at 100 K.", "at_300_k_w_per_m_k": 0.893, "along_x_y_and_z_at_300_k_w_per_m_k": [0.907, 0.911, 0.86], "by_temperature_w_per_m_k": {"100 K": 0.364, "150 K": 0.551, "200 K": 0.698, "250 K": 0.809, "300 K": 0.893, "400 K": 1.0, "500 K": 1.07, "600 K": 1.11}}, "dielectric_response": {"method": "Perturbation theory in r²SCAN+rVV10 by our DFT code, on a shifted 2×2×2 mesh, with the ions' part from the harmonic modes at Γ. One soft mode can dominate that part in a cell.", "known_error": "These weren't themselves checked against measurements. In 356 oxide cells both constants were a median 2% above those of a method in VASP, whose static constant erred by about 25% against measured oxides. That one was 1.6 to 1.8 times too high for five of nine films with much La or Zr, and only 0.4 to 0.6 of the four highest measured constants, those of Nb₂O₅, SrTa₂O₆, LaLuO₃ and a bismuth borate.", "electronic_dielectric_constant": 4.35, "static_dielectric_constant": 13.8, "mean_born_charges_e": {"Al": 2.82, "Hf": 4.71, "N": -2.65, "O": -2.25, "Si": 3.3, "Zr": 4.72}}, "run_times": ["r²SCAN+rVV10 relaxation, perturbation theory with a field and Allen–Feldman sums in our DFT code (105 atoms): 415 s on 16 vCPUs (AMD EPYC)."]}